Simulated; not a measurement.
{"formula": "Na2YScS4", "space_group": "P2/m", "property": "refractive index and optical absorption", "method": {"name": "r²SCAN by independent particles, moved to HSE06's gap, without excitons, local fields, phonons or spin–orbit coupling", "program": "dft", "known_error": "In our tests on 54 crystals with direct gaps over 1.2 eV, it missed the refractive index measured below the gap by 3% on average, while Abbe numbers were about a quarter too high, and absorption near the edge was often only half the measured."}, "notes": ["The onsets share the error of HSE06's gap. In our tests on 150 semiconductors to which it gave 1 to 4 eV, HSE06 missed the measured gap by 0.3 eV on average, and was up to about 1 eV too narrow in ionic ones.", "The remaining notes are on the crystal's structure and ground state.", "The gap in r²SCAN is typically 20 to 30% too narrow, by our tests."], "structure": {"cell": {"a": 6.706, "b": 3.871, "c": 6.964, "beta": 108.71}, "sites": [["Na", "1a", 0, 0, 0], ["Na", "1e", 0.5, 0.5, 0], ["Y", "1f", 0, 0.5, 0.5], ["Sc", "1g", 0.5, 0, 0.5], ["S", "2m", 0.2534, 0, 0.7256], ["S", "2n", 0.2708, 0.5, 0.2802]], "relaxed_in": "r²SCAN", "starting_structure": "a calculated one from the Alexandria database"}, "values": {"refractive_index_at_long_wavelengths": 2.26, "electronic_permittivity": 5.13, "refractive_index_at_589_nm": 2.39, "refractive_index_at_589_nm_by_polarisation": {"perpendicular to the ab plane": 2.27, "along a": 2.44, "along b": 2.45}, "birefringence_at_long_wavelengths": 0.133, "birefringence_at_589_nm": 0.172, "abbe_number": 13, "onset_of_direct_absorption_at_1_per_μm_eV": 3.75, "onset_above_band_gap_eV": 0.82, "onset_of_direct_absorption_at_10_per_μm_eV": 3.9, "direct_absorption_at_589_nm_per_μm": 0, "efficiency_of_an_ideal_solar_cell_0.5_μm_thick_by_direct_absorption_percent": 1.3}, "ground_state": {"method": "r²SCAN", "program": "dft", "energy_above_hull_meV_per_atom": 13, "magnetic_order": "none"}, "notes_on_the_results": {"notes": ["Every transition is moved up by 0.65 eV, which makes the least direct gap 2.95 eV, as in HSE06. The band gap in HSE06 is 2.93 eV, and without phonons nothing is absorbed between the two.", "The transition across r²SCAN's least direct gap, at Γ, is weak: its Kane energy 2|p|²/m is 0.05 eV, as a mean over polarisations. That is summed over the 2 transitions within about 0.03 eV of the lowest. The first transition at that point whose mean Kane energy is 1 eV or more lies 0.84 eV higher.", "Direct absorption that is under 1 per μm, but can still matter in a thick piece, begins at the least direct gap of 2.95 eV.", "Some polarisation reaches 1 per μm at 3.36 eV, and at 3.86 eV all of them do, a spread of 0.50 eV. The first polarisation lies along b and the last nearly perpendicular to the ab plane, 90° apart.", "Up to 10 eV, the mean ε₂, smoothed by 0.1 eV, has peaks of 9.2 at 4.2 eV, 6.5 at 6.1 eV and 6.5 at 6.9 eV.", "Sunlight (AM1.5G) offers 2.3 mA/cm² above the band gap of 2.93 eV, of which a film 500 nm thick on a mirror, with no reflection at its front, absorbs 0.6. With only the radiative loss of a perfect absorber with that gap, a film's efficiency would be 1.3%."]}, "run_times": {"this_property": ["HSE06 single point with band energies (8 atoms, 54 k-points, bands at 4 k-points): 14 s on 16 vCPUs (Intel Xeon).", "r²SCAN single point with independent-particle optics (8 atoms, 96 k-points, 24-point k-mesh for the optics, 75 bands, k·p interpolation between the k-points): 48 s on 4 vCPUs (Intel Xeon).", "r²SCAN single point with independent-particle optics (8 atoms, 96 k-points, 1 k-point for the optics, 24 empty bands): 15 s on 4 vCPUs (Intel Xeon).", "Together these used 7.9 vCPU-minutes."]}}